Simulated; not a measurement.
{"formula": "NaCu2MnCl6", "space_group": "C2/c", "property": "electric field gradients and quadrupole couplings", "method": {"name": "r²SCAN+U (U = 1.7 eV on Mn)", "program": "dft", "known_error": "In our tests on 74 crystals, none a known magnet or with a U, 83 quadrupole couplings lay typically 10% from the measured ones, but small ones can be far off, and in four salts with nearly degenerate d orbitals Fe's Mössbauer splittings were mostly 1.6 to 3 times too large."}, "notes": ["The gradients are for atoms at rest. Vzz is the tensor's principal value of largest size. A coupling is the size of eQVzz/h, for the isotope's tabulated quadrupole moment Q (Stone, IAEA, INDC(NDS)-0833, 2021). A site's number counts its element's sites in the structure's order.", "The gradients are those of the magnetic state, whose order, uneven filling of the orbitals or slight distortion can give a site a gradient or an asymmetry that the structure's symmetry forbids. Where it makes a site's atoms differ, the largest is given. An NQR line leaves out the hyperfine field of that order, which would split it.", "The remaining notes are on the crystal's structure and ground state.", "r²SCAN binds monovalent Cu in halides too weakly against divalent Cu and the metal, by 0.3 to 0.5 eV for each Cu atom in our tests against measurement. So it makes the real CuCl, CuBr and CuI unstable, and halides with less Cu too stable.", "r²SCAN+U can choose the wrong magnetic order, or give one to a crystal that really has none."], "caution": "Some of these results are doubtful; see the notes after them.", "values": {"sites": {"Na": {"Vzz_1e21_V_per_m2": 0.27, "asymmetry": 0.78, "isotope": "23Na", "quadrupole_coupling_size_MHz": 0.67, "highest_NQR_line_MHz": 0.368}, "Cu": {"Vzz_1e21_V_per_m2": 4.8, "asymmetry": 1.0, "isotope": "63Cu", "quadrupole_coupling_size_MHz": 25.5, "highest_NQR_line_MHz": 14.7}, "Mn": {"Vzz_1e21_V_per_m2": -3.1, "asymmetry": 0.23, "isotope": "55Mn", "quadrupole_coupling_size_MHz": 24.7, "highest_NQR_line_MHz": 7.34}, "Cl1": {"Vzz_1e21_V_per_m2": 10.9, "asymmetry": 0.63, "isotope": "35Cl", "quadrupole_coupling_size_MHz": 21.6, "highest_NQR_line_MHz": 11.5}, "Cl2": {"Vzz_1e21_V_per_m2": 9.92, "asymmetry": 0.43, "isotope": "35Cl", "quadrupole_coupling_size_MHz": 19.6, "highest_NQR_line_MHz": 10.1}, "Cl3": {"Vzz_1e21_V_per_m2": -12.9, "asymmetry": 0.42, "isotope": "35Cl", "quadrupole_coupling_size_MHz": 25.4, "highest_NQR_line_MHz": 13.1}}}, "structure": {"cell": {"a": 11.882, "b": 11.583, "c": 6.549, "beta": 99.02}, "sites": [["Na", "4e", 0, 0.0873, 0.25], ["Cu", "8f", 0.1786, 0.4144, 0.296], ["Mn", "4e", 0, 0.7365, 0.25], ["Cl", "8f", 0.116, 0.2612, 0.0938], ["Cl", "8f", 0.1243, 0.1003, 0.6392], ["Cl", "8f", 0.1326, 0.4158, 0.6212]], "relaxed_in": "r²SCAN+U (U = 1.7 eV on Mn)", "starting_structure": "a calculated one from the Alexandria database"}, "ground_state": {"method": "r²SCAN+U", "program": "dft", "energy_above_hull_meV_per_atom": 34, "magnetic_order": "ferrimagnetic"}, "notes_on_the_results": {"notes": ["By Löwdin's projections, Cu's d orbitals hold 9.63 electrons, and dxy + dx²−y² − (dxz + dyz)/2 − dz² is +0.10, with z along the axis of Vzz. These counts move charge from anions to cations, so they compare only between sites with like neighbours, and to about 0.03 electron. A positive imbalance makes Vzz more positive, but uneven p orbitals, which aren't counted, often outweigh it.", "At Na, Mn, Cl1, Cl2 and Cl3, a coarser mesh of k-points may change the gradient by up to a quarter, or by 0.04 × 10²¹ V/m² where it is small.", "Where the asymmetry is near 1, Vzz's sign and axis say little.", "The remaining notes are on the crystal's structure and ground state.", "The electrons with a U may settle in several states, and this is the lowest that a search found in this cell.", "The crystal comes out as a metal with its U, which suits insulators: a U favours moments, and an order of charges or orbitals that would open a gap can be missed."]}, "run_times": {"this_property": ["r²SCAN+U single point with electric field gradients, 2 runs (20 atoms, spin-polarised): 3.2 min (216 k-points) and 5.6 min (500 k-points) on 16 vCPUs (Intel Xeon).", "r²SCAN+U single point (20 atoms, 256 k-points, spin-polarised): 2.2 min on 16 vCPUs (Intel Xeon).", "Together these used 2.9 vCPU-hours."]}}